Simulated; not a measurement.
{"formula": "C12H12N4O8P2Zn2", "space_group": "P2_1/c", "property": "Bader charges", "method": {"name": "r²SCAN+rVV10, with Bader's analysis of the density", "program": "our DFT code", "known_error": "In our tests on over 100 crystals, our DFT code's and VASP's mean charges of an element differed by 0.01 e in the median, and by about 0.3 e at most, in perchlorates, where our DFT code's match a calculation with all the electrons."}, "notes": ["Sites are numbered by element in the order of the structure's list, and are given only where an element's atoms differ by 0.05 e or more.", "A Bader charge is not an oxidation state: in a salt it's usually smaller, and in an alloy it also counts how the atoms share the space.", "Our own script averages the atoms' charges, and gives any maximum of the density on a bond between two like atoms of a non-metal or metalloid to those atoms.", "The remaining notes are on the crystal's structure and ground state.", "The gap in r²SCAN+rVV10 is typically 20 to 30% too narrow, by our tests."], "structure": {"cell": {"a": 5.233, "b": 19.994, "c": 8.338, "beta": 117.82}, "sites": [["Zn", "4e", 0.1506, 0.1899, 0.3774], ["C", "4e", 0.0019, 0.0692, 0.9744], ["C", "4e", 0.055, 0.107, 0.6474], ["C", "4e", 0.0807, 0.5438, 0.4021], ["C", "4e", 0.0809, 0.025, 0.8763], ["C", "4e", 0.3338, 0.0189, 0.6873], ["C", "4e", 0.3363, 0.0592, 0.5566], ["P", "4e", 0.482, 0.7206, 0.2966], ["O", "4e", 0.2287, 0.6991, 0.331], ["O", "4e", 0.2473, 0.2305, 0.0239], ["O", "4e", 0.401, 0.7087, 0.6975], ["O", "4e", 0.4688, 0.1704, 0.3246], ["N", "4e", 0.156, 0.05, 0.7451], ["N", "4e", 0.1601, 0.1133, 0.5319], ["H", "4e", 0.0095, 0.1228, 0.9578], ["H", "4e", 0.0921, 0.6411, 0.8373], ["H", "4e", 0.1416, 0.5782, 0.3256], ["H", "4e", 0.3237, 0.7095, 0.5645], ["H", "4e", 0.4446, 0.5271, 0.2471], ["H", "4e", 0.4552, 0.055, 0.4811]], "relaxed_in": "r²SCAN+rVV10", "starting_structure": "a measured one from the Crystallography Open Database"}, "values": {"mean_charges_e": {"Zn": 1.36, "C": 0.37, "P": 3.87, "O": -1.5, "N": -1.35, "H": 0.22}, "charges_of_unlike_sites_e": {"C1": 0.0, "C2": 1.08, "C3": -0.01, "C4": 0.33, "C5": 0.35, "C6": 0.44, "O1": -1.51, "O2": -1.52, "O3": -1.46, "O4": -1.52, "H1": 0.13, "H2": 0.17, "H3": 0.1, "H4": 0.66, "H5": 0.13, "H6": 0.1}, "mean_basin_volumes_Å3": {"Zn": 10.8, "C": 9.8, "P": 2.9, "O": 16.8, "N": 12.1, "H": 4.8}}, "ground_state": {"method": "r²SCAN+rVV10", "program": "our DFT code", "energy_above_hull_meV_per_atom": 175, "magnetic_order": "none"}, "run_times": {"this_property": ["Our DFT code, r²SCAN+rVV10 single point with Bader charges (80 atoms, 48 k-points): 62 s on 16 vCPUs (AMD EPYC)."]}}